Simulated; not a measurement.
{"material": "amorphous SiO₂/largely crystalline HfO₂ with an oxide layer of 75% B and 25% Ti", "family": "dipole layers between amorphous silica and largely crystalline hafnia", "design": {"dopant": "B", "codopant": "Ti", "share": 25}, "added_cations_1e14_per_cm2": {"B": 5.44, "Ti": 1.81}, "method": "Learned potentials made this structure. NEP89 quenched the two films, and PET-MAD relaxed them, and then, with every mass set to 25 u, melted the middle of the stack at 5000 K, held it at 3200 K for 4.5 ps, cooled it to 1400 K in 9 ps and then to 100 K, and relaxed it. r²SCAN at 500 eV (PAW, Γ point, dipole correction) then relaxed it for up to 12 steps, towards 0.12 eV/Å. Atoms tagged 0 stayed where the potentials put them, and those tagged 2 moved as one body. The undoped stacks' and crystalline oxides' values were calculated beforehand in the DFT code, with the same PAW files. A threshold shift is the vacuum step of a blank, which is the same stack with a layer of HfO₂, less this stack's.", "check_against_measurements": "This method missed its check: for six elements, differences between mean shifts were 0.32 V off, where 0.25 was allowed and predicting no change gives 0.44. That supports a large change's direction, and not its size. The other quantities are unchecked. No measured shift was compared for B. Measured with Ti alone, in other stacks: about +0.25 V for 1 nm of its oxide (Maeng et al., Applied Physics Letters 96, 082905, 2010).", "limits": "There is no silicon channel, gate metal or fixed charge, and the layer was put at the interface by hand. The potentials have no explicit long-range electrostatics. PET-MAD's energies favour large dipoles more than r²SCAN's do, so it probably exaggerates differences between layers. The slab's free faces can set its gap. The melt's height is fixed by an assumed volume for each oxide, which the added thickness mostly repeats.", "note": "This is one small glass. Its step scatters from glass to glass by 0.6 to 1.2 V, depending on the layer, so only the mean of many is a prediction. A state's shares are as the DFT code divides it among the atoms, and another division would give other shares.", "zero_of_the_shifts": "The blank only adds HfO₂ to HfO₂, which should shift nothing, yet its vacuum step lies 0.26 ± 0.05 V from that of the stack with no layer, for an unknown cause. So the zero of these shifts is unsure by about that much, and those from the blank were mostly more negative than the measured ones. This layer's mean shift is negative from the blank and positive from the stack with no layer, so the calculation doesn't show which way it moves a threshold.", "threshold_shift_of_all_cells_V": {"mean": -0.088, "standard_error": 0.072, "cells": 128, "mean_from_the_stack_with_no_layer": 0.177}, "r2SCAN": {"vacuum_step_hafnia_less_silica_eV": -1.744, "slab_gap_eV": 3.341, "highest_filled_state_shares": {"O": 0.96, "Si": 0.0, "Hf": 0.03, "B": 0.01, "Ti": 0.0}, "lowest_empty_state_shares": {"O": 0.19, "Si": 0.0, "Hf": 0.04, "B": 0.01, "Ti": 0.77}, "threshold_shift_V": 0.717, "largest_force_left_eV_per_angstrom": 0.093, "dopants": {"B": {"effective_coordination_number": 2.94, "oxygen_bond_angstrom": 1.37, "share_of_its_oxygens_on_Si": 0.25, "share_of_its_oxygens_on_Hf": 0.56}, "Ti": {"effective_coordination_number": 4.06, "oxygen_bond_angstrom": 1.874, "share_of_its_oxygens_on_Si": 0.11, "share_of_its_oxygens_on_Hf": 0.67}}, "Si_O_Si_bridges": 44, "oxygens_on_one_Si": 8, "O_O_bonds": 0}, "structure_from_the_learned_potentials": {"cell_angstrom": [10.5, 10.5, 29.0], "elements": "O Si O Si O O O O O O Si O Si O O O O Si O Si O O O Si O O Si O O O O Si Si Si O O Si O Si O O O O O O O Si Si Si O Si O Si Si O Si O O O O Si O Si Si O O O O O O Si O O Hf O O O O O O O Hf O O Hf O O Hf Hf Hf Hf O O O O O Hf O O O O O Hf O Hf Hf Hf O Hf O Hf Hf O O O Hf O Hf Hf O O O O Hf O O O O O O Hf O O Hf O O Hf O O Hf Hf O O O B O B O O B O O O O O B B B O O O Ti Ti O O", "tags": "100011000101101101011011100110011111000111001110001001111000010000000100112112122211122211122211212112212121122112112112212212222112221121122211111111111111111111111", "positions_angstrom": [[1.444, 3.966, 9.501], [8.499, 0.38, 6.648], [6.005, 5.307, 8.241], [9.253, 5.872, 7.183], [8.331, 2.19, 11.847], [6.586, 3.454, 10.384], [2.183, 1.842, 8.429], [8.112, 10.235, 8.092], [0.698, 2.908, 6.509], [6.155, 9.042, 9.632], [9.8, 2.844, 7.356], [9.132, 6.057, 10.992], [1.035, 2.364, 9.47], [5.594, 0.103, 7.622], [1.064, 1.923, 11.057], [8.506, 9.599, 14.248], [1.512, 9.627, 8.098], [7.399, 8.521, 13.734], [10.091, 1.973, 8.692], [9.438, 7.295, 9.984], [4.201, 4.188, 9.71], [7.318, 10.379, 5.636], [6.741, 0.957, 10.019], [2.757, 4.536, 10.323], [1.585, 2.672, 16.33], [7.854, 5.862, 6.351], [1.434, 7.113, 6.334], [6.727, 1.716, 14.831], [2.838, 8.523, 10.055], [1.994, 0.681, 6.069], [9.397, 4.352, 7.722], [1.907, 7.502, 10.91], [2.121, 3.668, 15.101], [1.276, 3.045, 12.275], [10.465, 9.111, 12.967], [6.703, 9.117, 12.354], [5.011, 2.874, 6.434], [5.503, 6.865, 6.133], [4.252, 7.87, 6.141], [8.495, 8.514, 10.478], [2.58, 6.099, 10.546], [1.671, 2.734, 13.822], [9.069, 6.907, 8.447], [4.816, 9.271, 5.425], [0.456, 7.698, 10.237], [6.633, 6.794, 11.172], [8.801, 3.428, 12.8], [2.5, 8.381, 8.49], [2.096, 2.129, 6.825], [8.59, 2.023, 6.626], [6.918, 8.4, 10.898], [5.71, 4.23, 5.852], [5.738, 3.947, 9.117], [7.879, 6.13, 12.024], [7.733, 4.63, 12.558], [6.852, 2.044, 11.196], [10.328, 3.783, 12.436], [1.685, 7.072, 7.954], [0.053, 6.23, 6.216], [9.991, 10.393, 6.342], [1.025, 9.971, 6.568], [6.635, 3.971, 15.521], [6.66, 10.376, 8.804], [6.28, 5.552, 6.64], [3.852, 8.416, 7.608], [5.303, 1.534, 5.552], [3.381, 3.003, 6.399], [5.571, 2.79, 7.978], [1.128, 8.597, 5.739], [5.003, 9.625, 17.075], [5.718, 0.02, 5.999], [2.946, 6.941, 5.648], [10.065, 0.939, 17.49], [1.072, 0.611, 16.38], [6.417, 9.125, 21.755], [8.593, 2.527, 19.496], [4.735, 5.421, 19.978], [6.415, 3.878, 21.756], [9.807, 8.915, 18.76], [8.168, 3.552, 23.567], [8.167, 8.803, 23.568], [4.665, 4.992, 22.05], [4.334, 10.199, 19.775], [1.255, 0.038, 19.897], [9.809, 0.661, 19.38], [9.916, 9.126, 21.752], [1.174, 1.11, 23.515], [8.166, 10.241, 22.042], [1.888, 7.122, 16.127], [1.063, 4.221, 17.765], [3.005, 6.177, 19.365], [9.919, 1.152, 21.56], [4.668, 1.11, 23.514], [2.914, 3.879, 21.757], [6.251, 4.036, 18.304], [8.434, 7.071, 18.74], [4.668, 10.24, 22.042], [4.506, 2.593, 19.831], [1.164, 3.55, 23.575], [6.432, 1.123, 18.038], [1.21, 2.727, 19.142], [6.416, 6.402, 21.565], [2.916, 7.656, 23.146], [8.002, 10.378, 19.946], [2.916, 2.403, 23.142], [10.434, 6.972, 19.459], [9.917, 2.406, 23.143], [1.627, 9.125, 16.84], [2.802, 1.694, 19.546], [1.162, 8.803, 23.569], [1.166, 4.99, 22.049], [6.251, 9.694, 18.922], [4.852, 0.564, 14.438], [2.919, 1.156, 21.554], [8.121, 4.819, 19.933], [2.721, 9.294, 18.62], [4.662, 3.55, 23.57], [6.512, 6.036, 19.104], [6.398, 2.473, 19.495], [9.92, 3.875, 21.756], [8.159, 1.113, 23.512], [1.192, 5.281, 19.891], [1.172, 6.362, 23.518], [1.165, 10.242, 22.041], [3.102, 4.757, 17.869], [2.921, 6.406, 21.562], [2.915, 9.13, 21.76], [9.916, 6.402, 21.565], [8.168, 6.362, 23.52], [6.334, 8.255, 14.926], [4.963, 4.308, 16.605], [6.415, 1.152, 21.556], [4.668, 8.8, 23.568], [6.417, 7.654, 23.147], [7.658, 9.03, 17.603], [5.751, 6.236, 17.105], [9.917, 7.658, 23.144], [3.756, 7.271, 15.37], [1.682, 7.908, 19.729], [6.414, 2.405, 23.14], [8.168, 4.992, 22.047], [4.667, 6.359, 23.524], [0.855, 7.687, 14.603], [2.682, 0.684, 17.81], [0.888, 8.183, 13.348], [5.872, 1.709, 12.486], [5.776, 1.31, 13.801], [0.085, 0.147, 14.753], [5.792, 7.849, 19.282], [8.834, 3.855, 19.175], [8.585, 3.1, 14.376], [4.576, 2.284, 16.722], [2.559, 3.906, 11.809], [9.597, 4.265, 18.164], [3.67, 4.088, 15.08], [8.605, 8.397, 18.295], [7.337, 3.016, 14.937], [9.84, 9.799, 14.002], [1.342, 5.015, 15.649], [8.114, 7.115, 13.298], [1.861, 7.743, 12.486], [5.427, 0.875, 16.282], [5.162, 7.829, 16.27], [3.43, 7.531, 17.896], [0.762, 6.398, 17.705]]}, "structure_after_r2SCAN": {"cell_angstrom": [10.5, 10.5, 29.0], "elements": "O Si O Si O O O O O O Si O Si O O O O Si O Si O O O Si O O Si O O O O Si Si Si O O Si O Si O O O O O O O Si Si Si O Si O Si Si O Si O O O O Si O Si Si O O O O O O Si O O Hf O O O O O O O Hf O O Hf O O Hf Hf Hf Hf O O O O O Hf O O O O O Hf O Hf Hf Hf O Hf O Hf Hf O O O Hf O Hf Hf O O O O Hf O O O O O O Hf O O Hf O O Hf O O Hf Hf O O O B O B O O B O O O O O B B B O O O Ti Ti O O", "tags": "100011000101101101011011100110011111000111001110001001111000010000000100112112122211122211122211212112212121122112112112212212222112221121122211111111111111111111111", "positions_angstrom": [[1.426, 3.939, 9.516], [8.499, 0.38, 6.648], [6.005, 5.307, 8.241], [9.253, 5.872, 7.183], [8.409, 2.139, 11.696], [6.61, 3.47, 10.372], [2.183, 1.842, 8.429], [8.112, 10.235, 8.092], [0.698, 2.908, 6.509], [6.196, 9.013, 9.614], [9.8, 2.844, 7.356], [9.176, 5.961, 10.942], [1.031, 2.337, 9.448], [5.594, 0.103, 7.622], [1.117, 1.813, 10.991], [8.552, 9.479, 14.148], [1.512, 9.627, 8.098], [7.435, 8.401, 13.664], [10.091, 1.973, 8.692], [9.477, 7.238, 9.983], [4.204, 4.136, 9.694], [7.318, 10.379, 5.636], [6.71, 0.965, 9.983], [2.767, 4.493, 10.303], [1.811, 2.382, 16.151], [7.854, 5.862, 6.351], [1.434, 7.113, 6.334], [6.855, 1.42, 14.724], [2.853, 8.509, 10.051], [1.994, 0.681, 6.069], [9.397, 4.352, 7.722], [1.959, 7.442, 10.879], [2.316, 3.364, 14.906], [1.346, 2.908, 12.197], [10.45, 8.841, 12.847], [6.701, 9.002, 12.315], [5.011, 2.874, 6.434], [5.503, 6.865, 6.133], [4.252, 7.87, 6.141], [8.528, 8.443, 10.488], [2.64, 6.062, 10.47], [1.794, 2.426, 13.671], [9.069, 6.907, 8.447], [4.816, 9.271, 5.425], [0.494, 7.632, 10.241], [6.687, 6.691, 11.114], [8.899, 3.306, 12.72], [2.5, 8.381, 8.49], [2.096, 2.129, 6.825], [8.59, 2.023, 6.626], [6.944, 8.309, 10.854], [5.71, 4.23, 5.852], [5.738, 3.947, 9.117], [7.926, 6.014, 11.975], [7.838, 4.524, 12.558], [6.89, 2.043, 11.143], [10.429, 3.681, 12.407], [1.685, 7.072, 7.954], [0.053, 6.23, 6.216], [9.991, 10.393, 6.342], [1.025, 9.971, 6.568], [6.772, 3.69, 15.343], [6.66, 10.376, 8.804], [6.28, 5.552, 6.64], [3.852, 8.416, 7.608], [5.303, 1.534, 5.552], [3.381, 3.003, 6.399], [5.571, 2.79, 7.978], [1.128, 8.597, 5.739], [5.059, 9.319, 16.943], [5.718, 0.02, 5.999], [2.946, 6.941, 5.648], [10.303, 0.647, 17.257], [1.282, 0.326, 16.124], [6.618, 8.774, 21.492], [8.79, 2.185, 19.242], [4.933, 5.092, 19.723], [6.615, 3.527, 21.493], [10.002, 8.601, 18.476], [8.368, 3.201, 23.304], [8.368, 8.452, 23.305], [4.866, 4.641, 21.787], [4.532, 9.878, 19.555], [1.467, -0.29, 19.631], [10.016, 0.319, 19.121], [10.116, 8.775, 21.488], [1.374, 0.759, 23.252], [8.366, 9.89, 21.778], [2.008, 6.817, 15.886], [1.24, 3.905, 17.552], [3.21, 5.868, 19.124], [10.12, 0.8, 21.297], [4.868, 0.759, 23.251], [3.114, 3.528, 21.494], [6.444, 3.718, 18.076], [8.618, 6.762, 18.491], [4.868, 9.889, 21.779], [4.707, 2.278, 19.625], [1.365, 3.199, 23.312], [6.591, 0.785, 17.835], [1.421, 2.426, 18.934], [6.617, 6.051, 21.302], [3.116, 7.305, 22.883], [8.209, 10.026, 19.7], [3.116, 2.052, 22.879], [10.626, 6.668, 19.214], [10.117, 2.054, 22.88], [1.847, 8.844, 16.572], [3.008, 1.383, 19.305], [1.362, 8.452, 23.306], [1.367, 4.64, 21.786], [6.449, 9.361, 18.718], [4.927, 0.373, 14.287], [3.119, 0.805, 21.291], [8.32, 4.474, 19.679], [2.932, 8.996, 18.342], [4.862, 3.199, 23.307], [6.714, 5.713, 18.845], [6.592, 2.16, 19.271], [10.12, 3.524, 21.492], [8.36, 0.762, 23.249], [1.392, 4.968, 19.629], [1.373, 6.012, 23.255], [1.365, 9.891, 21.778], [3.286, 4.456, 17.637], [3.121, 6.055, 21.299], [3.115, 8.779, 21.497], [10.116, 6.051, 21.302], [8.368, 6.011, 23.257], [6.385, 8.117, 14.855], [5.106, 4.013, 16.409], [6.615, 0.802, 21.293], [4.868, 8.449, 23.305], [6.618, 7.303, 22.884], [7.828, 8.727, 17.369], [5.901, 5.916, 16.883], [10.117, 7.307, 22.881], [3.879, 6.924, 15.136], [1.878, 7.593, 19.463], [6.615, 2.054, 22.877], [8.369, 4.641, 21.784], [4.867, 6.008, 23.261], [0.808, 7.39, 14.489], [2.877, 0.391, 17.568], [0.889, 7.95, 13.264], [5.948, 1.678, 12.444], [5.869, 1.141, 13.702], [0.208, -0.073, 14.545], [5.933, 7.509, 18.995], [9.025, 3.51, 18.92], [8.723, 2.807, 14.253], [4.72, 1.993, 16.608], [2.584, 3.856, 11.784], [9.781, 3.932, 17.907], [3.87, 3.738, 14.854], [8.791, 8.083, 18.029], [7.478, 2.713, 14.809], [9.884, 9.6, 13.859], [1.54, 4.715, 15.417], [8.146, 6.999, 13.244], [1.95, 7.607, 12.464], [5.51, 0.559, 16.132], [5.216, 7.509, 16.137], [3.599, 7.204, 17.629], [0.937, 6.08, 17.47]]}, "run_times": ["melt and quench of 2 cells with the learned potential PET-MAD, 64 runs (165 atoms): 2,406 to 5,073 s each on 4 vCPUs (AMD EPYC, Intel Xeon).", "r²SCAN relaxation, 128 runs (165 atoms): 118 to 1,093 s each on 16 vCPUs (AMD EPYC, Intel Xeon).", "HSE06 single point, 4 runs (165 atoms): 463 to 652 s each on 16 vCPUs (AMD EPYC, Intel Xeon)."]}